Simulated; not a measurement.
{"formula": "Pd6AgGa", "space_group": "P4/mmm", "property": "Bader charges", "method": {"name": "r²SCAN, with Bader's analysis of the density", "program": "our DFT code", "known_error": "In our tests on over 100 crystals, our DFT code's and VASP's mean charges of an element differed by 0.01 e in the median, and by about 0.3 e at most, in perchlorates, where our DFT code's match a calculation with all the electrons."}, "notes": ["Sites are numbered by element in the order of the structure's list, and are given only where an element's atoms differ by 0.05 e or more.", "A Bader charge is not an oxidation state: in a salt it's usually smaller, and in an alloy it also counts how the atoms share the space.", "Our own script averages the atoms' charges, and gives any maximum of the density on a bond between two like atoms of a non-metal or metalloid to those atoms.", "Electrons between the atoms, as in an electride, count as an atom's unless the density has a maximum there."], "values": {"mean_charges_e": {"Pd": -0.15, "Ag": 0.16, "Ga": 0.72}, "charges_of_unlike_sites_e": {"Pd1": -0.1, "Pd2": -0.14, "Pd3": -0.16}, "mean_basin_volumes_Å3": {"Pd": 15.6, "Ag": 15.1, "Ga": 11.7}}, "structure": {"cell": {"a": 4.006, "c": 7.506}, "sites": [["Pd", "1a", 0, 0, 0], ["Pd", "1b", 0, 0, 0.5], ["Pd", "4i", 0, 0.5, 0.261], ["Ag", "1c", 0.5, 0.5, 0], ["Ga", "1d", 0.5, 0.5, 0.5]], "relaxed_in": "r²SCAN", "starting_structure": "a calculated one from the Alexandria database"}, "ground_state": {"method": "r²SCAN", "program": "our DFT code", "energy_above_hull_meV_per_atom": 41, "magnetic_order": "none"}, "run_times": {"this_property": ["Our DFT code, r²SCAN single point with Bader charges (8 atoms, 720 k-points): 36 s on 4 vCPUs (Intel Xeon)."]}}